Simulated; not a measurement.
{"formula": "Ba2MnScTe5", "space_group": "Cmc2_1", "property": "lattice thermal conductivity", "of": {"temperature_K": 300}, "method": {"name": "the phonons' Boltzmann equation with three-phonon, four-phonon and isotope scattering but none by electrons or spins, and wave-like tunnelling between branches, on forces from r²SCAN+rVV10", "program": "The DFT code, phono3py 4.13 and FourPhonon 1.3, with our own scripts for the force constants", "known_error": "In our test on six metals, against the lattice's part in published calculations that have the electrons' scattering, three came within 15% and three were about 2 to 4 times too high, and four carbides and nitrides that we checked for their high values were 4 to 9 times too high."}, "notes": ["The crystal is taken as perfectly ordered, and any mixing of its elements on one kind of site, as in a solid solution, would usually lower the conductivity, and greatly if their masses differ widely.", "The conductivity is a mean over directions, for the perfect lattice as it is at 0 K, whether or not that survives to this temperature.", "The force constants were fitted to the forces in 78 randomly displaced supercells, without the long-range forces of Born charges, which need a gap.", "The forces are those of the ferromagnetic state that was calculated, at 0 K. Heat that the spins carry is left out, and so is their scattering of phonons. That scattering would lower the lattice's part, above all where the spins are disordered.", "The strongest bonds set the cubic forces' share, which says little of a loosely held atom.", "The carriers' medians are weighted by the heat that each mode carries, and that of the free path needn't be the product of the other two. These medians follow whichever modes still carry the heat, so more scattering can raise them.", "The carriers' speed along a direction is only its part that way, and the figures that name no direction are of the mean.", "Branches are counted from the lowest at each wavevector.", "The phonons' mesh has 390 wavevectors, and a listed mode's share of the heat is that of all its equivalent wavevectors together. The modes nearest Γ also stand for the longer waves that the mesh misses, so their shares, and those of the lowest frequencies, depend on the mesh.", "Tunnelling between branches is in the conductivity, and is left out of the shares of the heat and of the medians.", "An element's sites are numbered in the order in which the structure lists them.", "The heat capacity and the diffusivity too are the vibrations' alone.", "The supercells' electrons are smeared by 0.2 eV, which weakens any anomaly that comes from the Fermi surface.", "Wavevectors q are in the reciprocal axes of the conventional cell. After ≡ comes the shortest equivalent one.", "The values leave out spin–orbit coupling.", "The remaining notes are on the crystal's structure and ground state.", "r²SCAN+rVV10 can give a metal moments that are too large, or that the real one lacks, and can choose the wrong order."], "structure": {"cell": {"a": 4.462, "b": 19.718, "c": 13.869}, "sites": [["Ba", "4a", 0, 0.1247, 0], ["Ba", "4a", 0, 0.1256, 0.3668], ["Mn", "4a", 0, 0.4377, 0.1038], ["Sc", "4a", 0, 0.2, 0.6982], ["Te", "4a", 0, 0.0439, 0.7067], ["Te", "4a", 0, 0.3065, 0.0505], ["Te", "4a", 0, 0.3016, 0.3355], ["Te", "4a", 0, 0.3442, 0.6837], ["Te", "4a", 0, 0.4993, 0.9369]], "relaxed_in": "r²SCAN+rVV10", "starting_structure": "a calculated one from the Alexandria database"}, "values": {"conductivity_W_per_m_K": 0.93, "conductivity_by_axis_W_per_m_K": {"a": 1.6, "b": 0.48, "c": 0.75}, "isotopically_pure_conductivity_W_per_m_K": 0.94, "conductivity_in_100_nm_grains_W_per_m_K": 0.76, "conductivity_by_axis_within_one_100_nm_grain_W_per_m_K": {"a": 1.3, "b": 0.37, "c": 0.6}, "frequency_below_which_heat_is_carried_in_100_nm_grains_cm-1": {"50%": 32, "90%": 85}, "percent_of_heat_by_the_lowest_three_branches_in_100_nm_grains": 45, "lattice_thermal_diffusivity_mm2_per_s": 0.78, "isochoric_heat_capacity_MJ_per_m3_K": 1.19, "heat_carriers": {"median_free_path_nm": 15, "median_speed_km_per_s": 1.2, "median_lifetime_ps": 11, "percent_of_heat_capacity_that_carries_half_the_heat": 1.5}, "heat_carriers_along_the_best_direction": {"median_speed_km_per_s": 1.1, "median_lifetime_ps": 10, "percent_of_heat_capacity_that_carries_half_the_heat": 1.4}, "heat_carriers_along_the_worst_direction": {"median_speed_km_per_s": 0.83, "median_lifetime_ps": 16, "percent_of_heat_capacity_that_carries_half_the_heat": 0.25}, "frequency_below_which_heat_is_carried_cm-1": {"50%": 28, "90%": 79}, "percent_of_heat_by_frequency_cm-1": {"0 to 20": 34, "20 to 30": 22, "30 to 40": 14, "40 to 50": 9, "50 to 60": 6, "60 to 70": 4, "70 to 80": 3, "80 to 90": 3, "90 to 100": 3, "over 100": 4}, "percent_of_heat_by_branch": {"1": 21, "2": 18, "3": 16, "4": 11, "5": 4, "6": 3, "7 to 54": 28}, "modes_that_carry_the_most_heat": [{"branch": 1, "at": "q = (1/13, 0, 1/5)", "equivalent_wavevectors": 4, "frequency_cm-1": 11, "speed_km_per_s": 1.6, "lifetime_ps": 96, "percent_of_heat": 3.5}, {"branch": 3, "at": "q = (0, 0, 1/5)", "equivalent_wavevectors": 2, "frequency_cm-1": 13, "speed_km_per_s": 2.6, "lifetime_ps": 62, "percent_of_heat": 3.0}, {"branch": 3, "at": "q = (1/13, 0, 0)", "equivalent_wavevectors": 2, "frequency_cm-1": 19, "speed_km_per_s": 3.3, "lifetime_ps": 26, "percent_of_heat": 2.5}, {"branch": 1, "at": "q = (1/13, 1/3, 1/5)", "equivalent_wavevectors": 8, "frequency_cm-1": 14, "speed_km_per_s": 1.5, "lifetime_ps": 35, "percent_of_heat": 2.0}, {"branch": 4, "at": "q = (1/13, 1/3, 1/5)", "equivalent_wavevectors": 8, "frequency_cm-1": 29, "speed_km_per_s": 2.7, "lifetime_ps": 11, "percent_of_heat": 2.0}, {"branch": 3, "at": "q = (0, 1/3, 1/5)", "equivalent_wavevectors": 4, "frequency_cm-1": 19, "speed_km_per_s": 2.4, "lifetime_ps": 22, "percent_of_heat": 1.7}, {"branch": 2, "at": "q = (1/13, 0, 1/5)", "equivalent_wavevectors": 4, "frequency_cm-1": 12, "speed_km_per_s": 1.7, "lifetime_ps": 42, "percent_of_heat": 1.6}, {"branch": 3, "at": "q = (0, 1/3, 0)", "equivalent_wavevectors": 2, "frequency_cm-1": 14, "speed_km_per_s": 2.2, "lifetime_ps": 38, "percent_of_heat": 1.6}], "heat_capacity_weighted_anharmonic_linewidth_percent_of_frequency": 2.3, "cubic_forces_at_classical_thermal_displacements_percent_of_harmonic": 24, "four_phonon_percent_of_heat_carrying_phonons_scattering": 11, "tunnelling_percent_of_conductivity": 13}, "ground_state": {"method": "r²SCAN+rVV10", "program": "dft", "energy_above_hull_meV_per_atom": 48, "magnetic_order": "ferromagnetic"}, "notes_on_the_results": {"notes": ["In r²SCAN+rVV10 the crystal has no gap, or one of under 0.1 eV. Heat that electrons carry, which is most of a good metal's, is left out, and so is their scattering of phonons. In our test, InAs, InSb and black phosphorus, whose calculated gaps are under 0.1 eV, came within 13% of their measured conductivities. Cu, TiC and θ-TaN came within 15% of the lattice's part in published calculations that have that scattering, but W was 4 times as high. Al was about 2 to 3.5 times as high as published even without it. TiN, HfN, TaC and NbC, which were checked for their high values, were 4 to 9 times as high as published lattice parts.", "The conductivity would be 12% higher without four-phonon scattering, and 2% lower in the relaxation-time approximation.", "Our own correction for the longest sound waves, which phono3py's mesh samples poorly, gives 10% of the conductivity.", "The grains' walls are taken to scatter every phonon. The conductivity in grains includes 0.13 W/(m K) of tunnelling, which was calculated again with the walls' scattering added to the modes' widths. The values by axis within one grain include tunnelling.", "Tunnelling isn't calculated again for the mean values without four-phonon scattering and with one isotope of each element, but is held at 0.12 W/(m K).", "By the fitted force constants, the lowest optical mode at Γ is 21 cm⁻¹, with 63% of its kinetic energy on Te (25% on Te1 and 16% on Te3) and 31% on Ba (18% on Ba1 and 13% on Ba2); and the lowest mode of the waves that double the cell, at the zone-boundary point q = (1, 0, 0) ≡ (0, 1, 0), is 14 cm⁻¹, moving the atoms mostly along c, with 50% of its kinetic energy on Te (17% on Te4 and 17% on Te3) and 44% on Ba (24% on Ba1 and 20% on Ba2). Under 40 cm⁻¹ the fit can be off by tens of cm⁻¹, and can hide a weak instability. A mode can be low because its atoms are heavy, so these shares needn't show which atom is held most loosely.", "A separate calculation of its harmonic spectrum, by frozen waves, found no imaginary mode at its own wavevectors."]}, "run_times": {"this_property": ["Drawing of randomly displaced supercells: 2 s on 4 vCPUs (AMD EPYC).", "r²SCAN+rVV10 single point, 82 runs (spin-polarised): from 59 s (54 atoms, 2×2×2 k-mesh) to 8.9 min (90 atoms, 18 k-points) on 16 vCPUs (Intel Xeon), summing to 5.2 h.", "phono3py and FourPhonon, phonon Boltzmann transport with three-phonon scattering and randomly sampled four-phonon processes, after a fit of force constants to given forces (18 atoms, 390 three-phonon q-points): 4.4 min on 16 vCPUs (AMD EPYC).", "Together these used 84 vCPU-hours."]}}